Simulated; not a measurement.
{"title": "O₃ breaking its O–O bond, on bare Ir(111)", "sort": "an etchant's dissociation", "process": "chemical etching, by neutral molecules or atoms in a vacuum, with no ions, light or solvent", "equation": "the surface + O₃(g) → O (on 1 Ir) + O₂ (on 2 Ir)", "notation": "A star marks an atom that is bound to the rest of the solid, a dot a dangling bond, and (g) one molecule or atom in the gas.", "surface": "bare Ir(111).", "molecules": ["O₃, ozone"], "series": [{"series": "A molecule breaks one of its bonds on a bare surface (the surface: bare Ir(111))", "what_changes": "the etchant", "here": "O₃"}, {"series": "A molecule breaks one of its bonds on a bare surface (the etchant: O₃)", "what_changes": "the surface and its site", "here": "bare Ir(111)"}], "method": {"slab": "The slab was cut from the bulk crystal, with 4 atomic layers. The lowest 2 are held at the bulk's places. For this record DFT relaxed all but the 32 held atoms of the slab's 64 (Ir₆₄), in a periodic cell of 10.84 by 10.84 Å at 120° (1.02 nm²) that is 22.5 Å high.", "dft": "Plane-wave PAW DFT, with a cutoff of 570 eV (around which the plane waves fade out), a 3×3 mesh of k-points shifted from Γ by 0.5 and 0.5 of a step, Gaussian smearing of 0.2 eV and a dipole correction. Each gas is one molecule in a box, at the same cutoff. Structures were converged on r²SCAN+rVV10's own forces, to 0.03 eV/Å unless a doubt says otherwise, by our optimiser, in which a learned potential only chooses the next point. Each energy is then a single point with a search for lower electronic states, magnetic ones included. The values in rev-vdW-DF2 and RPBE are such single points on r²SCAN+rVV10's structures, and not those methods' own minima or saddles. RPBE has no dispersion term, so can put a state that dispersion binds, as it does a large adsorbed molecule, far too high.", "search": "Paths were searched with the potential PET-MAD (PET-MAD-S 1.6, learned from r²SCAN without spin), with D3(BJ) added. From 2 choices of reacting atoms it relaxed 80 poses with the bonds half made, tried to climb from 16 of them to saddles, and drove the bonds from 10 other starts, and found 10 paths, repeats included. The choices were of these sorts: with only O drawn to Ir; with O drawn to Ir and O to Ir. 2 of the lowest paths were then tried in DFT. The record gives one that runs downhill from the gas if there is one, and otherwise the lowest, preferring those without side reactions. A lower path, or another reaction altogether, may exist. Any barrier between the gas and the path's start wasn't searched for in DFT. Beside those counts, a second search from 40 new starts, with another learned potential, offered DFT no further path. The lowest product was sought from poses of the whole gas, and then by 625 relaxations in another learned potential, with the fragments set down at random sites or as in like cases' products. DFT relaxed 4 of the forms that those searches gave. The times that are listed leave out those searches' runs on the potentials.", "zero_point_terms": "They are harmonic, from the vibrations of 4 atoms at and around the reacting bonds, with all the others held.", "warnings": "The optimiser's points go through the program's interface for dynamics, which can warn of a trajectory's energy whenever the search jumps to an unrelated structure. A real change of electronic state at a given structure shows against its single point, and is then listed as a doubt."}, "known_errors": ["This sort of step hasn't been checked against measurements. Where 17 saddles from the same search were set against experiments, mostly for small molecules on silicon and metals, r²SCAN+rVV10's energy from the gas was off by 0.38 eV on average (70% of their mean size), and too low in 16. In a related check of 14 measured bonds of H, O, Cl and I atoms to metals, r²SCAN+rVV10 overbound by a mean 12% (28% in the four with a halogen), where RPBE erred by 5%.", "In a random 44 steps with a whole barrier, a harder search from another seed moved that by a mean 0.04 eV (3%), and lowered no highest saddle by over 0.05 eV, but in two it found only a barrier 0.3 or 0.5 eV (5 or 48%) higher. Of eight with a partial or stray path, it lowered one by 1.05 eV (75% of those barriers' mean). Of 11 with no barrier, it gave a saddle in one. ", "Energies are electronic ones, extrapolated to no smearing, with no zero-point, thermal or entropy terms and no spin–orbit coupling. They hold for this slab and coverage, and the slab's size wasn't varied for this case.", "In tests on other adsorbates, a slab of six planes bound them more strongly than this one, by a mean 0.11 eV in r²SCAN+rVV10 (5% for CO)."], "doubts": ["Some of these results are doubtful; see the notes after them."], "reacting_bonds": {"mechanism_searched": "One O–O bond parts. The halves were drawn towards open atoms of the surface, but are free to end anywhere, or to part further.", "site_and_mechanism": "with only O drawn to Ir", "bonds_to_break": ["O65–O66"], "pairs_that_the_search_drew_together": ["Ir49–O65"]}, "outcome": "No barrier was found along this path. DFT followed it downhill to the reacted state. It starts 2.90 eV below the reactants apart, with the gas's nearest atom 2.0 Å from one of the surface's. That took a rough scan of the bonds' lengths out of a shallow minimum, which rose by no more than 0.01 eV. The lowest product found with no other bond of the gas parted is O (on 3 Ir) + O₂ (on 2 Ir).", "values": [{"quantity": "barrier from the path's start to its end", "definition": "No saddle was found, in r²SCAN+rVV10. The other methods didn't test that.", "eV": {"r²SCAN+rVV10": 0.0}}, {"quantity": "adsorption energy", "definition": "The energy of the path's start less that of the reactants apart. It's negative where the gas binds, before it reacts. Only places near the reacting sites were searched.", "eV": {"r²SCAN+rVV10": -2.9, "rev-vdW-DF2": -2.47, "RPBE": -1.5}, "agreement": "The slab's 2 methods with dispersion agree on the sign, and span 0.43 eV, or 15% of r²SCAN+rVV10's value. RPBE, without dispersion, has the same sign as r²SCAN+rVV10.", "zero_point_term_to_add_eV": {"r²SCAN+rVV10": 0.04}}, {"quantity": "reaction energy", "definition": "The energy of the path's end less that of the reactants apart. It's negative where the step releases energy. The product is the minimum in which this path ends, and may not be the lowest.", "eV": {"r²SCAN+rVV10": -3.96, "rev-vdW-DF2": -3.55, "RPBE": -2.63}, "agreement": "The slab's 2 methods with dispersion agree on the sign, and span 0.41 eV, or 10% of r²SCAN+rVV10's value. RPBE, without dispersion, has the same sign as r²SCAN+rVV10.", "zero_point_term_to_add_eV": {"r²SCAN+rVV10": 0.04}}, {"quantity": "reaction energy to the lowest product found", "definition": "The energy of the same bond's splitting, to the lowest product of a separate search over sites and conformers, which a learned potential proposed and DFT relaxed. No path to that product was calculated. This case's series take this value. In it O65 is bonded to Ir64, Ir61 and Ir49; O66 is bonded to O67 and Ir50.", "eV": {"r²SCAN+rVV10": -5.14, "rev-vdW-DF2": -4.61, "RPBE": -3.58}, "agreement": "The slab's 2 methods with dispersion agree on the sign, and span 0.53 eV, or 10% of r²SCAN+rVV10's value. RPBE, without dispersion, has the same sign as r²SCAN+rVV10."}], "notes": ["DFT's first path had no barrier, and ended on the surface, before anything left, at -3.96 eV from the reactants apart in r²SCAN+rVV10. It then tried the proposed paths whose products the potential put lower. That gave a path whose saddles and end reach -3.96 eV, and whose end, which may be no minimum or may have reacted further, lies at -3.96 eV. It was less sound or not clearly better, so this record gives the first. The first's end lies at -3.96 eV.", "In rev-vdW-DF2 the atoms' moments differ much from r²SCAN+rVV10's in the path's end.", "In RPBE the atoms' moments differ much from r²SCAN+rVV10's in the path's end."], "states": {"about": "All of these are r²SCAN+rVV10's, unless a key names another method. An atom's number is its place in the cell, and a bonded neighbour is any atom within about 1.3 times the sum of the covalent radii, which at a saddle can be a mere contact. Energies count from the surface before the step, with any arriving gas far away. Atoms' moments are Hirshfeld's. Where a molecule has no bound empty level, its LUMO is a state of its box. A d band's centre is taken from 10 eV below the Fermi level to 5 eV above. The dipole is the whole cell's, and is positive where its positive end is on top.", "in_order": [{"state": "the surface before the step", "is": "a minimum", "bonded_neighbours_Å": {"Ir49": "9 Ir at 2.68 to 2.71"}, "bader_charges_e": {"Ir49": -0.07}, "work_function_eV": 5.63, "d_band_centres_from_the_fermi_level_eV": {"Ir49": -2.39}, "dipole_e_Å": 0.01}, {"state": "the arriving gas", "is": "a molecule of O₃", "lengths_Å": {"O65–O66": 1.27}, "bonded_neighbours_Å": {"O65": "O66 1.27", "O66": "O67 1.27, O65 1.27"}, "bader_charges_e": {"O65": -0.1, "O66": 0.21}, "moments_muB": {"molecule": 0.0, "O65": 0.34, "O67": -0.34}, "homo_lumo_gap_eV": {"r²SCAN+rVV10": 2.37}}, {"state": "the path's start", "is": "a minimum", "energy_eV": -2.9, "lengths_Å": {"O65–O66": 1.44, "Ir49–O65": 1.99}, "bonded_neighbours_Å": {"Ir49": "O65 1.99, 9 Ir at 2.70 to 2.76", "O65": "O66 1.44, Ir49 1.99", "O66": "O65 1.44, O67 1.45, Ir61 2.34"}, "bader_charges_e": {"Ir49": 0.26, "O65": -0.4, "O66": -0.09, "sum over the atoms from the gas": -0.88}, "work_function_eV": 5.92, "dipole_e_Å": -0.15, "other_bonds_since_the_reactants": "Ir61–O66 and Ir64–O67 formed"}, {"state": "the path's end", "is": "a minimum", "energy_eV": -3.96, "lengths_Å": {"O65–O66": 2.79, "Ir49–O65": 1.76}, "bonded_neighbours_Å": {"Ir49": "O65 1.76, 9 Ir at 2.70 to 2.80", "O65": "Ir49 1.76", "O66": "O67 1.38, Ir61 1.97"}, "bader_charges_e": {"Ir49": 0.48, "O65": -0.58, "O66": -0.33, "sum over the atoms from the gas": -1.24}, "moments_muB": {"cell": 1.25, "Ir49": 0.42, "O65": 0.56, "O66": 0.13}, "work_function_eV": 6.02, "dipole_e_Å": -0.21, "other_bonds_since_the_reactants": "Ir61–O66 and Ir64–O67 formed"}]}, "structures": {"about": "Positions in Å of the reacting groups and the atoms that hold them, with the vacuum along +z. The minima and saddles are r²SCAN+rVV10's. The slab is periodic in its plane, so two bonded atoms may be printed a cell apart.", "the path's start": "Ir49 0.00 6.29 12.63; Ir61 -2.73 6.27 12.61; Ir64 -1.38 3.90 12.63; O65 -0.46 6.29 14.56; O66 -1.78 5.73 14.67; O67 -1.61 4.30 14.56", "the path's end": "Ir49 0.07 6.30 12.71; Ir61 -2.73 6.24 12.67; Ir64 -1.38 3.91 12.67; O65 0.20 6.39 14.47; O66 -2.48 5.62 14.53; O67 -1.79 4.43 14.53"}, "notes_on_the_results": {"doubts": ["The program warned of the electronic state or energy of the path's end (uncompensated moments)."]}, "run_times": ["search for the step's paths with the learned potential PET-MAD and D3(BJ) (67 atoms): 738 s on 16 vCPUs (AMD EPYC).", "starts for a second search with the learned potential PET-MAD and D3(BJ) (67 atoms): 297 s on 8 vCPUs (AMD EPYC).", "searches for saddles and their ends with a learned potential, and not DFT (67 atoms): 39 s on one shared H100.", "r²SCAN+rVV10 relaxation, with the learned potential PET-MAD choosing the steps, 6 runs (64 to 67 atoms): 159 to 1,509 s each on 16 vCPUs (AMD EPYC, AMD EPYC 9755, Intel Xeon 6975P-C).", "r²SCAN+rVV10 single point, with a search for lower electronic states, 10 runs (64 to 67 atoms): 609 to 1,828 s each on 16 vCPUs (AMD EPYC, AMD EPYC 9755, Intel Xeon, Intel Xeon 6975P-C).", "r²SCAN+rVV10 relaxation of a molecule in the DFT code, with the learned potential PET-MAD choosing the steps, 2 runs (3 atoms): 18 to 123 s each on 8 vCPUs (Intel Xeon).", "r²SCAN+rVV10 single point of a molecule in the DFT code, with a search for lower electronic states, 2 runs (3 atoms): 87 to 134 s each on 8 vCPUs (Intel Xeon).", "r²SCAN+rVV10 search for saddles and their ends in the DFT code, with the learned potential PET-MAD choosing the steps, 2 runs (67 atoms): 3,408 to 4,396 s each on 16 vCPUs (AMD EPYC).", "rev-vdW-DF2 single point, with a search for lower electronic states, 2 runs (64 to 67 atoms): 379 to 515 s each on 16 vCPUs (AMD EPYC 9755, Intel Xeon).", "RPBE single point, with a search for lower electronic states, 2 runs (64 to 67 atoms): 352 to 551 s each on 16 vCPUs (AMD EPYC, Intel Xeon 6975P-C).", "rev-vdW-DF2 single point of a molecule in the DFT code, with a search for lower electronic states (3 atoms): 21 s on 8 vCPUs (AMD EPYC).", "RPBE single point of a molecule in the DFT code, with a search for lower electronic states (3 atoms): 19 s on 8 vCPUs (AMD EPYC).", "rev-vdW-DF2 single points on 2 structures in the DFT code, with a search for lower electronic states, 2 runs (67 atoms): 1,195 to 1,711 s each on 16 vCPUs (AMD EPYC, Intel Xeon).", "RPBE single points on 2 structures in the DFT code, with a search for lower electronic states, 2 runs (67 atoms): 550 to 830 s each on 16 vCPUs (AMD EPYC).", "r²SCAN+rVV10 force constants by finite differences in the DFT code, 6 runs (64 to 67 atoms): 279 to 5,468 s each on 16 vCPUs (AMD EPYC, Intel Xeon).", "r²SCAN+rVV10 force constants by finite differences in the DFT code (3 atoms): 180 s on 8 vCPUs (Intel Xeon)."]}